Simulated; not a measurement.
{"formula": "Hf2MoO6", "space_group": "P-1", "property": "a calculation that gave no result", "of": {"calculation": "magnetocrystalline anisotropy", "settings": {"functional": "r2SCAN", "self-consistent": false}}, "method": {"name": "magnetocrystalline anisotropy, for the crystal as relaxed in r²SCAN+U (U = 2.7 eV on Mo)", "program": "dft"}, "notes": ["The remaining notes are on the crystal's structure and ground state.", "The gap in r²SCAN+U may be too narrow, but a U on Mo or W can also open a gap in a crystal that is really a metal.", "r²SCAN+U can choose the wrong magnetic order, or give one to a crystal that really has none."], "caution": "The crystal's structure or ground state is in some doubt; see the notes after the results.", "structure": {"cell": {"a": 3.314, "b": 4.043, "c": 7.915, "alpha": 75.58, "beta": 78.78, "gamma": 89.8}, "sites": [["Hf", "2i", 0.3222, 0.328, 0.3442], ["Mo", "1a", 0, 0, 0], ["O", "2i", 0.1175, 0.7941, 0.7888], ["O", "2i", 0.266, 0.7556, 0.4641], ["O", "2i", 0.4236, 0.7302, 0.1182]], "relaxed_in": "r²SCAN+U (U = 2.7 eV on Mo)", "starting_structure": "a calculated one from the Alexandria database"}, "ground_state": {"method": "r²SCAN+U", "program": "dft", "energy_above_hull_meV_per_atom": 76, "magnetic_order": "ferromagnetic", "kind_of_order_is_decided_in_this_method": false}, "notes_on_the_results": {"notes": ["The anisotropy is not settled, since second variation couldn't be solved, and self-consistent runs alone aren't made for an order of so low a symmetry. The finest k-mesh has 144 points, with a smearing of 0.05 eV.", "The remaining notes are on the crystal's structure and ground state.", "The magnetic order is undecided, since the lowest states are too close to rank with confidence.", "The gap depends on the order: in r²SCAN+U and on the same k-points, another state, with opposed spins and no net moment, has a gap that is 0.16 eV wider.", "A U works against bonds between atoms of Mo or W, and favours moments in their place: in our tests with r²SCAN, it removed the pairs of MoO₂'s measured structure, and took the real La₂Mo₂O₇ from 9 to 67 meV per atom above the hull. Here such atoms have moments and lie near enough to bond, so those moments, the structure and any gap may be false, and the crystal may seem more stable than it is."]}, "run_times": {"this_calculation": ["r²SCAN single point with force-theorem magnetic anisotropy, stopped by an error (9 atoms, 108 k-points, spin-polarised): 17 s on 16 vCPUs (AMD EPYC).", "r²SCAN single point, 2 runs (9 atoms, spin-polarised): 28 s (108 k-points) and 44 s (144 k-points) on 4 vCPUs (AMD EPYC).", "pymatgen, Ewald sums of magnetic dipoles: 1 s on 4 vCPUs (AMD EPYC).", "Together these used 9.4 vCPU-minutes."]}}